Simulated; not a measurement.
{"material": "PbHfO₃/PbSnO₃ on BaSnO₃(001)", "family": "junctions of perovskite oxides", "design": {"substrate": "BaSnO3", "face": "001", "first": "PbHfO3", "second": "PbSnO3"}, "junction": "PbHfO₃/PbSnO₃ on BaSnO₃(001)", "structure": "perovskite", "substrate": "BaSnO₃", "face": "(001)", "method": {"program": "dft", "version": "0.2.0 for most permittivities and relaxations of superlattices", "settings": "PAW at 520 eV. Each layer is relaxed in r²SCAN as a strained bulk crystal. Its band edges are those of a dielectric-dependent hybrid, which is PBE0 with its share of exact exchange set once to the inverse of the layer's electronic permittivity in r²SCAN. r²SCAN adds the shifts from a finer k-mesh and from spin–orbit coupling. The potentials at the atoms of an r²SCAN superlattice line up the two layers, whose middles are held while the interfaces relax, and the barriers are the mean of its two interfaces'."}, "check_against_measurements": {"summary": "The barrier for holes was compared with five measured junctions (Schafranek et al., 2011; Treske et al., 2015; Baniecki et al., 2017; Kim et al., 2019; Hoffmann et al., 2026), which are too few for a verdict. Two of the five are photoemission values that their authors think 0.3 and 0.4 eV too small, and two more junctions were left out since laboratories disagree. Its mean error was 0.58 eV in a value, more than the measured values' mean size of 0.34 eV, and 0.43 eV in a change between two junctions, which beats predicting no change (0.73 eV) only through one of the five. Two barriers calculated as 1.1 eV were measured as 0.16 and 0.30 eV, and one calculated as −0.54 eV as 0.15 eV. HSE06, which hadn't been chosen beforehand, did better on the same five, with 0.37 eV in a value and 0.16 eV in a change. The barrier for electrons did worse than predicting no change, with a mean error of 1.2 eV on six junctions, whose values were derived from valence offsets and gaps, or from tunnelling fits that their authors call underestimates (Kim et al., 2017 and 2019; Cho et al., 2021). Alloys and the gaps are unchecked.", "properties": {"barrier for holes": {"bar": "missed, with too few cases, an error in a change of 0.43 eV, against a bar of 0.35 and 0.73 for predicting no change, and an error in a value of 0.58 eV, against a bar of 0.17", "least_change_taken_as_resolved": "0.75 eV"}}, "failed": {"barrier for electrons": "an error in a change of 0.83 eV, against a bar of 0.13 and 0.27 for predicting no change"}}, "warnings": "An alloy is one small ordered cell, the interfaces are undoped, and the atoms don't vibrate. Whether a layer could be grown, or would relax its strain, separate or take another structure, is untested. Each bulk layer keeps a centre of inversion, so a ferroelectric is calculated unpolarised. The superlattice's free planes can polarise. In five junctions with a titanate, barring their moves in the plane changed the r²SCAN line-up by up to 0.05 eV. Relaxed in the DFT code's r²SCAN, eleven alloys' lattice constants lay from 0.1% below to 0.8% above the interpolated ones, so an alloy's strains can be out by that much. Two B cations in equal amounts are in rock-salt order, whose gap may be far from a random alloy's. The layers share an AO plane at one interface and a BO₂ plane at the other, and the barriers are the mean of the two. Those planes leave no charge even where the cations' valences differ, so any electron gas is left out.", "definitions": "The barrier for electrons is the second layer's conduction edge less the first's, and that for holes is the first's valence edge less the second's. Of the four methods, the last is the result, and the only one that the check against measurements speaks of. The substrate only sets the lattice in the plane. Strain is positive under tension, against a lattice that in an alloy is interpolated linearly between calculated ones.", "barriers_from_the_first_layer_into_the_second_eV": {"r²SCAN": {"electrons": -0.944, "holes": 0.161}, "HSE06": {"electrons": -0.954, "holes": 0.285}, "dielectric-dependent hybrid": {"electrons": -0.959, "holes": 0.284}, "that hybrid with spin–orbit coupling": {"electrons": -0.628, "holes": 0.29}}, "calculated_alignment": "staggered (type II)", "layers": [{"material": "PbHfO₃", "is_an_ordered_model_of_an_alloy": false, "strains_along_the_cell_vectors_in_the_plane_percent": [0.48, 0.48], "principal_strains_in_the_plane_percent": [0.48, 0.48], "strain_along_the_growth_percent": -0.53, "mean_bonds_A": {"Hf–O": 2.092}, "mean_B_O_B_angles_degrees": {"in the plane": 160.2, "across the plane": 158.4}, "electronic_permittivity_r2scan": 5.76, "share_of_exact_exchange": 0.174, "orbitals_of_the_edges_r2scan": {"valence": {"O 2p": 0.767, "Pb 6s": 0.223, "Pb 6p": 0.006}, "conduction": {"O 2s": 0.148, "O 2p": 0.058, "Hf 5s": 0.01, "Hf 6s": 0.006, "Hf 5d": 0.059, "Pb 6p": 0.719}}, "gap_eV": {"r²SCAN": 2.95, "HSE06": 3.518, "dielectric-dependent hybrid": 3.674, "that hybrid with spin–orbit coupling": 3.327}, "structure_before_relaxing_A": {"symbols": ["O", "O", "O", "O", "O", "O", "O", "O", "O", "O", "O", "O", "Hf", "Hf", "Hf", "Hf", "Pb", "Pb", "Pb", "Pb"], "cell": [[5.842, 0.0, 0.0], [0.0, 5.842, 0.0], [0.0, 0.0, 8.198333]], "positions": [[1.31445, 1.60655, -0.204964], [4.23545, 1.31445, 0.204964], [1.60655, 4.52755, -0.204964], [4.52755, 4.23545, 0.204964], [0.292092, 0.0, 2.049583], [2.628908, 2.921, 2.049583], [1.31445, 1.60655, 4.304131], [4.23545, 1.31445, 3.894202], [1.60655, 4.52755, 4.304131], [4.52755, 4.23545, 3.894202], [-0.292092, 0.0, 6.14875], [3.213092, 2.921, 6.14875], [0.0, 0.0, 0.0], [2.921, 2.921, 0.0], [0.0, 0.0, 4.099167], [2.921, 2.921, 4.099167], [2.921, 0.0, 2.049583], [0.0, 2.921, 2.049583], [2.921, 0.0, 6.14875], [0.0, 2.921, 6.14875]]}, "structure_after_relaxing_A": {"symbols": ["O", "O", "O", "O", "O", "O", "O", "O", "O", "O", "O", "O", "Hf", "Hf", "Hf", "Hf", "Pb", "Pb", "Pb", "Pb"], "cell": [[5.842, 0.0, 0.0], [0.0, 5.842, 0.0], [0.0, 0.0, 8.178487]], "positions": [[1.322886, 1.596728, 7.874412], [4.243886, 1.324272, 0.304075], [1.598114, 4.517728, 7.874412], [4.519114, 4.245272, 0.304075], [0.390171, 0.023683, 2.044622], [2.530829, 2.944683, 2.044622], [1.322886, 1.596728, 4.393319], [4.243886, 1.324272, 3.785168], [1.598114, 4.517728, 4.393319], [4.519114, 4.245272, 3.785168], [5.451829, -0.023683, 6.133865], [3.311171, 2.897317, 6.133865], [-0.0, 0.0, 0.0], [2.921, 2.921, 0.0], [0.0, 0.0, 4.089244], [2.921, 2.921, 4.089244], [2.981366, -0.038155, 2.044622], [-0.060366, 2.882845, 2.044622], [2.860634, 0.038155, 6.133865], [0.060366, 2.959155, 6.133865]]}}, {"material": "PbSnO₃", "is_an_ordered_model_of_an_alloy": false, "strains_along_the_cell_vectors_in_the_plane_percent": [1.44, 1.44], "principal_strains_in_the_plane_percent": [1.44, 1.44], "strain_along_the_growth_percent": -1.57, "mean_bonds_A": {"Sn–O": 2.076}, "mean_B_O_B_angles_degrees": {"in the plane": 161.4, "across the plane": 157.5}, "electronic_permittivity_r2scan": 5.59, "share_of_exact_exchange": 0.179, "orbitals_of_the_edges_r2scan": {"valence": {"O 2p": 0.751, "Pb 6s": 0.243}, "conduction": {"O 2s": 0.12, "O 2p": 0.287, "Sn 5s": 0.547, "Pb 6s": 0.044}}, "gap_eV": {"r²SCAN": 2.167, "HSE06": 2.848, "dielectric-dependent hybrid": 2.999, "that hybrid with spin–orbit coupling": 2.989}, "structure_before_relaxing_A": {"symbols": ["O", "O", "O", "O", "O", "O", "O", "O", "O", "O", "O", "O", "Sn", "Sn", "Sn", "Sn", "Pb", "Pb", "Pb", "Pb"], "cell": [[5.842, 0.0, 0.0], [0.0, 5.842, 0.0], [0.0, 0.0, 8.074378]], "positions": [[1.31445, 1.60655, -0.201871], [4.23545, 1.31445, 0.201871], [1.60655, 4.52755, -0.201871], [4.52755, 4.23545, 0.201871], [0.292084, 0.0, 2.018595], [2.628916, 2.921, 2.018595], [1.31445, 1.60655, 4.23906], [4.23545, 1.31445, 3.835318], [1.60655, 4.52755, 4.23906], [4.52755, 4.23545, 3.835318], [-0.292084, 0.0, 6.055784], [3.213084, 2.921, 6.055784], [0.0, 0.0, 0.0], [2.921, 2.921, 0.0], [0.0, 0.0, 4.037189], [2.921, 2.921, 4.037189], [2.921, 0.0, 2.018595], [0.0, 2.921, 2.018595], [2.921, 0.0, 6.055784], [0.0, 2.921, 6.055784]]}, "structure_after_relaxing_A": {"symbols": ["O", "O", "O", "O", "O", "O", "O", "O", "O", "O", "O", "O", "Sn", "Sn", "Sn", "Sn", "Pb", "Pb", "Pb", "Pb"], "cell": [[5.842, 0.0, 0.0], [0.0, 5.842, 0.0], [0.0, 0.0, 8.015832]], "positions": [[1.460567, 1.460463, 7.6785], [4.381567, 1.460537, 0.337332], [1.460433, 4.381463, 7.6785], [4.381433, 4.381537, 0.337332], [0.398995, -0.000674, 2.003958], [2.522005, 2.920326, 2.003958], [1.460567, 1.460463, 4.345248], [4.381567, 1.460537, 3.670584], [1.460433, 4.381463, 4.345248], [4.381433, 4.381537, 3.670584], [5.443005, 0.000674, 6.011874], [3.319995, 2.921674, 6.011874], [0.0, -0.0, -0.0], [2.921, 2.921, -0.0], [0.0, -0.0, 4.007916], [2.921, 2.921, 4.007916], [3.019943, 0.00076, 2.003958], [-0.098943, 2.92176, 2.003958], [2.822057, -0.00076, 6.011874], [0.098943, 2.92024, 6.011874]]}}], "superlattice": {"thicknesses_A": {"PbHfO₃": 22.5, "PbSnO₃": 26.1}, "atoms_held": [1, 3, 6, 8, 11, 14, 17, 20, 23, 26, 29, 31, 34, 36, 39, 42, 45, 48, 51, 53, 56, 59, 63, 66, 70, 73, 76, 79, 82, 85, 89, 92, 95, 98, 102, 105, 108, 111, 115, 118], "structure_before_relaxing_A": {"symbols": ["O", "O", "O", "O", "O", "O", "O", "O", "O", "O", "O", "O", "O", "O", "O", "O", "O", "O", "O", "O", "O", "O", "O", "O", "O", "O", "O", "O", "O", "O", "O", "O", "O", "Hf", "Hf", "Hf", "Hf", "Hf", "Hf", "Hf", "Hf", "Hf", "Hf", "Hf", "Pb", "Pb", "Pb", "Pb", "Pb", "Pb", "Pb", "Pb", "Pb", "Pb", "Pb", "O", "O", "O", "O", "O", "O", "O", "O", "O", "O", "O", "O", "O", "O", "O", "O", "O", "O", "O", "O", "O", "O", "O", "O", "O", "O", "O", "O", "O", "O", "O", "O", "O", "O", "O", "O", "O", "O", "O", "Sn", "Sn", "Sn", "Sn", "Sn", "Sn", "Sn", "Sn", "Sn", "Sn", "Sn", "Sn", "Sn", "Pb", "Pb", "Pb", "Pb", "Pb", "Pb", "Pb", "Pb", "Pb", "Pb", "Pb", "Pb", "Pb"], "cell": [[5.842, 0.0, 0.0], [0.0, 5.842, 0.0], [0.0, 0.0, 48.542293]], "positions": [[1.322886, 1.596728, 48.238218], [1.322886, 1.596728, 7.874412], [1.322886, 1.596728, 16.052899], [4.243886, 1.324272, 8.482562], [4.243886, 1.324272, 16.661049], [1.598114, 4.517728, 48.238218], [1.598114, 4.517728, 7.874412], [1.598114, 4.517728, 16.052899], [4.519114, 4.245272, 8.482562], [4.519114, 4.245272, 16.661049], [0.390171, 0.023683, 2.044622], [0.390171, 0.023683, 10.223109], [0.390171, 0.023683, 18.401596], [2.530829, 2.944683, 2.044622], [2.530829, 2.944683, 10.223109], [2.530829, 2.944683, 18.401596], [1.322886, 1.596728, 4.393319], [1.322886, 1.596728, 12.571806], [1.322886, 1.596728, 20.750293], [4.243886, 1.324272, 3.785168], [4.243886, 1.324272, 11.963655], [4.243886, 1.324272, 20.142142], [1.598114, 4.517728, 4.393319], [1.598114, 4.517728, 12.571806], [1.598114, 4.517728, 20.750293], [4.519114, 4.245272, 3.785168], [4.519114, 4.245272, 11.963655], [4.519114, 4.245272, 20.142142], [5.451829, 5.818317, 6.133865], [5.451829, 5.818317, 14.312352], [3.311171, 2.897317, 6.133865], [3.311171, 2.897317, 14.312352], [3.311171, 2.897317, 22.490839], [-0.0, -0.0, -0.0], [-0.0, -0.0, 8.178487], [-0.0, -0.0, 16.356974], [2.921, 2.921, 8.178487], [2.921, 2.921, 16.356974], [-0.0, -0.0, 4.089244], [-0.0, -0.0, 12.267731], [-0.0, -0.0, 20.446218], [2.921, 2.921, 4.089244], [2.921, 2.921, 12.267731], [2.921, 2.921, 20.446218], [2.981366, 5.803845, 2.044622], [2.981366, 5.803845, 10.223109], [2.981366, 5.803845, 18.401596], [5.781634, 2.882845, 2.044622], [5.781634, 2.882845, 10.223109], [5.781634, 2.882845, 18.401596], [2.860634, 0.038155, 6.133865], [2.860634, 0.038155, 14.312352], [0.060366, 2.959155, 6.133865], [0.060366, 2.959155, 14.312352], [0.060366, 2.959155, 22.490839], [1.460567, 1.460463, 24.157465], [1.460567, 1.460463, 32.173297], [1.460567, 1.460463, 40.189129], [4.381567, 1.460537, 24.832129], [4.381567, 1.460537, 32.847961], [4.381567, 1.460537, 40.863793], [4.381567, 1.460537, 0.337332], [1.460433, 4.381463, 24.157465], [1.460433, 4.381463, 32.173297], [1.460433, 4.381463, 40.189129], [4.381433, 4.381537, 24.832129], [4.381433, 4.381537, 32.847961], [4.381433, 4.381537, 40.863793], [4.381433, 4.381537, 0.337332], [0.398995, 5.841326, 26.498755], [0.398995, 5.841326, 34.514587], [0.398995, 5.841326, 42.530419], [2.522005, 2.920326, 26.498755], [2.522005, 2.920326, 34.514587], [2.522005, 2.920326, 42.530419], [1.460567, 1.460463, 28.840045], [1.460567, 1.460463, 36.855877], [1.460567, 1.460463, 44.871709], [4.381567, 1.460537, 28.165381], [4.381567, 1.460537, 36.181213], [4.381567, 1.460537, 44.197045], [1.460433, 4.381463, 28.840045], [1.460433, 4.381463, 36.855877], [1.460433, 4.381463, 44.871709], [4.381433, 4.381537, 28.165381], [4.381433, 4.381537, 36.181213], [4.381433, 4.381537, 44.197045], [5.443005, 0.000674, 22.490839], [5.443005, 0.000674, 30.506671], [5.443005, 0.000674, 38.522503], [5.443005, 0.000674, 46.538335], [3.319995, 2.921674, 30.506671], [3.319995, 2.921674, 38.522503], [3.319995, 2.921674, 46.538335], [-0.0, -0.0, 24.494797], [-0.0, -0.0, 32.510629], [-0.0, -0.0, 40.526461], [2.921, 2.921, 24.494797], [2.921, 2.921, 32.510629], [2.921, 2.921, 40.526461], [2.921, 2.921, 0.0], [-0.0, -0.0, 28.502713], [-0.0, -0.0, 36.518545], [-0.0, -0.0, 44.534377], [2.921, 2.921, 28.502713], [2.921, 2.921, 36.518545], [2.921, 2.921, 44.534377], [3.019943, 0.00076, 26.498755], [3.019943, 0.00076, 34.514587], [3.019943, 0.00076, 42.530419], [5.743057, 2.92176, 26.498755], [5.743057, 2.92176, 34.514587], [5.743057, 2.92176, 42.530419], [2.822057, 5.84124, 22.490839], [2.822057, 5.84124, 30.506671], [2.822057, 5.84124, 38.522503], [2.822057, 5.84124, 46.538335], [0.098943, 2.92024, 30.506671], [0.098943, 2.92024, 38.522503], [0.098943, 2.92024, 46.538335]]}, "structure_after_relaxing_A": {"symbols": ["O", "O", "O", "O", "O", "O", "O", "O", "O", "O", "O", "O", "O", "O", "O", "O", "O", "O", "O", "O", "O", "O", "O", "O", "O", "O", "O", "O", "O", "O", "O", "O", "O", "Hf", "Hf", "Hf", "Hf", "Hf", "Hf", "Hf", "Hf", "Hf", "Hf", "Hf", "Pb", "Pb", "Pb", "Pb", "Pb", "Pb", "Pb", "Pb", "Pb", "Pb", "Pb", "O", "O", "O", "O", "O", "O", "O", "O", "O", "O", "O", "O", "O", "O", "O", "O", "O", "O", "O", "O", "O", "O", "O", "O", "O", "O", "O", "O", "O", "O", "O", "O", "O", "O", "O", "O", "O", "O", "O", "Sn", "Sn", "Sn", "Sn", "Sn", "Sn", "Sn", "Sn", "Sn", "Sn", "Sn", "Sn", "Sn", "Pb", "Pb", "Pb", "Pb", "Pb", "Pb", "Pb", "Pb", "Pb", "Pb", "Pb", "Pb", "Pb"], "cell": [[5.842, 0.0, 0.0], [0.0, 5.842, 0.0], [0.0, 0.0, 48.542293]], "positions": [[1.408325, 1.553191, 48.299467], [1.322886, 1.596728, 7.874412], [1.370086, 1.570978, 16.045636], [4.243886, 1.324272, 8.482562], [4.353797, 1.450569, 16.651373], [1.523407, 4.458067, 48.311966], [1.598114, 4.517728, 7.874412], [1.550676, 4.491867, 16.044605], [4.519114, 4.245272, 8.482562], [4.408321, 4.372708, 16.653316], [0.311241, 0.16194, 2.044529], [0.390171, 0.023683, 10.223109], [0.363792, 0.138107, 18.395909], [2.599445, 3.084403, 2.03668], [2.530829, 2.944683, 10.223109], [2.554652, 3.056217, 18.39585], [1.432953, 1.519304, 4.364111], [1.322886, 1.596728, 12.571806], [1.335487, 1.611685, 20.677617], [4.460031, 1.569226, 3.82515], [4.243886, 1.324272, 11.963655], [4.357177, 1.457856, 20.153349], [1.489076, 4.440907, 4.355562], [1.598114, 4.517728, 12.571806], [1.585519, 4.53172, 20.679436], [4.298447, 4.494067, 3.824728], [4.519114, 4.245272, 11.963655], [4.405345, 4.379367, 20.15038], [5.494856, 5.978226, 6.132084], [5.451829, 5.818317, 14.312352], [3.265761, 3.054438, 6.126709], [3.311171, 2.897317, 14.312352], [3.220596, 3.075572, 22.484996], [0.001651, -0.038437, 0.014251], [0.0, 0.0, 8.178487], [-0.003971, -0.012577, 16.343931], [2.921, 2.921, 8.178487], [2.92614, 2.908225, 16.344157], [-0.008102, -0.038794, 4.096533], [0.0, 0.0, 12.267731], [0.003745, -0.044297, 20.423479], [2.928851, 2.881319, 4.089969], [2.921, 2.921, 12.267731], [2.918432, 2.877101, 20.423245], [2.972503, 5.577909, 2.03429], [2.981366, 5.803845, 10.223109], [2.985647, 5.603967, 18.405441], [5.78233, 2.652014, 2.021885], [5.781634, 2.882845, 10.223109], [5.784683, 2.680857, 18.405753], [2.854833, -0.208949, 6.097596], [2.860634, 0.038155, 14.312352], [0.068827, 2.711301, 6.098646], [0.060366, 2.959155, 14.312352], [0.074373, 2.673938, 22.491312], [1.406546, 1.539519, 24.204889], [1.460567, 1.460463, 32.173297], [1.461757, 1.471205, 40.195745], [4.434757, 1.538347, 24.774525], [4.381567, 1.460537, 32.847961], [4.427063, 1.521016, 40.838197], [4.419213, 1.536233, 0.274491], [1.514805, 4.460484, 24.204424], [1.460433, 4.381463, 32.173297], [1.46092, 4.393316, 40.197067], [4.328808, 4.459055, 24.774778], [4.381433, 4.381537, 32.847961], [4.339195, 4.440284, 40.838158], [4.336231, 4.440238, 0.272695], [0.349896, 6.013638, 26.499469], [0.398995, 5.841326, 34.514587], [0.367298, 5.999286, 42.518593], [2.57142, 3.092205, 26.499366], [2.522005, 2.920326, 34.514587], [2.557206, 3.081498, 42.520005], [1.452491, 1.48599, 28.809512], [1.460567, 1.460463, 36.855877], [1.420065, 1.530029, 44.82145], [4.448637, 1.543725, 28.206302], [4.381567, 1.460537, 36.181213], [4.430991, 1.536855, 44.239767], [1.468087, 4.40682, 28.809434], [1.460433, 4.381463, 36.855877], [1.514342, 4.453931, 44.819523], [4.313719, 4.465125, 28.206578], [4.381433, 4.381537, 36.181213], [4.337231, 4.451994, 44.235043], [5.54289, 0.154577, 22.485262], [5.459328, 0.121248, 30.508983], [5.443005, 0.000674, 38.522503], [5.536924, 0.147435, 46.516807], [3.303482, 3.042466, 30.508887], [3.319995, 2.921674, 38.522503], [3.268281, 3.105604, 46.531778], [-0.00338, -0.022014, 24.491242], [0.0, 0.0, 32.510629], [-0.006497, -0.005664, 40.515117], [2.924653, 2.898981, 24.491262], [2.921, 2.921, 32.510629], [2.927674, 2.913987, 40.516191], [2.918809, 2.899485, 0.016912], [-0.007617, -0.020671, 28.507791], [0.0, 0.0, 36.518545], [0.00493, -0.017427, 44.517349], [2.928361, 2.900257, 28.507632], [2.921, 2.921, 36.518545], [2.919309, 2.901286, 44.525213], [2.988848, -0.208454, 26.490056], [3.019943, 0.00076, 34.514587], [2.998204, -0.184885, 42.528899], [5.774142, 2.712086, 26.490166], [5.743057, 2.92176, 34.514587], [5.761472, 2.744896, 42.528272], [2.846826, 5.594825, 22.490759], [2.828147, 5.693887, 30.497115], [2.822057, 5.84124, 38.522503], [2.858143, 5.609488, 46.52539], [0.092831, 2.773147, 30.497459], [0.098943, 2.92024, 38.522503], [0.066799, 2.691791, 46.532208]]}}, "run_times": ["r²SCAN relaxation of a strained layer in the DFT code, 4 runs (20 atoms): 36 to 184 s each on 16 vCPUs (AMD EPYC, Intel Xeon).", "r²SCAN bands and permittivity of a strained layer in the DFT code, 2 runs (20 atoms): 77 to 111 s each on 16 vCPUs (AMD EPYC, Intel Xeon).", "r²SCAN, HSE06, dielectric-dependent hybrid and spin–orbit levels of a strained layer in the DFT code, 2 runs (20 atoms): 106 to 172 s each on 16 vCPUs (AMD EPYC).", "r²SCAN relaxation of the superlattice (120 atoms): 431 s on 16 vCPUs (AMD EPYC)."]}